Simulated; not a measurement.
{"formula": "MgZn", "space_group": "Cmmm", "property": "electric field gradients and quadrupole couplings", "method": {"name": "r²SCAN", "program": "dft", "known_error": "In our tests on 74 crystals, 83 quadrupole couplings of various elements lay typically 10% from the measured ones, and within 25% four times in five, though small ones can be far off."}, "notes": ["The gradients are for atoms at rest. Vzz is the tensor's principal value of largest size. A coupling is the size of eQVzz/h, for the isotope's tabulated quadrupole moment Q (Stone, IAEA, INDC(NDS)-0833, 2021)."], "caution": "Some of these results are doubtful; see the notes after them.", "structure": {"cell": {"a": 6.447, "b": 7.063, "c": 3.061}, "sites": [["Mg", "4i", 0, 0.2163, 0], ["Zn", "4h", 0.295, 0, 0.5]], "relaxed_in": "r²SCAN", "starting_structure": "a calculated one from the Alexandria database"}, "values": {"sites": {"Mg": {"Vzz_1e21_V_per_m2": -0.1, "asymmetry": 0.82, "isotope": "25Mg", "quadrupole_coupling_size_MHz": 0.499, "highest_NQR_line_MHz": 0.136}, "Zn": {"Vzz_1e21_V_per_m2": -2.2, "asymmetry": 0.3, "Vzz_axis": "along a (towards a neighbouring Zn)", "isotope": "67Zn", "quadrupole_coupling_size_MHz": 6.5, "highest_NQR_line_MHz": 1.92}}}, "ground_state": {"method": "r²SCAN", "program": "dft", "energy_above_hull_meV_per_atom": 44, "magnetic_order": "none"}, "notes_on_the_results": {"notes": ["At Mg, a coarser mesh of k-points may change the gradient by up to a quarter, or by 0.04 × 10²¹ V/m² where it is small.", "Where the asymmetry is near 1, Vzz's sign and axis say little.", "The remaining notes are on the crystal's structure and ground state.", "Another structure of this formula, one built by analogy with a form of MgCo, in space group Fd-3m, lies 42 meV per atom below the crystal."]}, "run_times": {"this_property": ["r²SCAN single point with electric field gradients, 2 runs (4 atoms): 13 s (5,832 k-points) and 29 s (14,400 k-points) on 16 vCPUs (Intel Xeon)."]}}